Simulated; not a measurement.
{"material": "β-AlGaO₃/β-Al₁.₂₅In₀.₂₅Ga₀.₅O₃ on β-Al₁.₂₅In₀.₂₅Ga₀.₅O₃(010)", "family": "junctions of β-Ga₂O₃'s alloys", "design": {"substrate": "beta-Al1.25In0.25Ga0.5O3", "face": "010", "first": "beta-AlGaO3", "second": "beta-Al1.25In0.25Ga0.5O3"}, "junction": "β-AlGaO₃/β-Al₁.₂₅In₀.₂₅Ga₀.₅O₃ on β-Al₁.₂₅In₀.₂₅Ga₀.₅O₃(010)", "structure": "β-gallia", "substrate": "β-Al₁.₂₅In₀.₂₅Ga₀.₅O₃", "face": "(010)", "method": {"program": "dft", "version": "0.2.0 for most permittivities and relaxations of superlattices", "settings": "PAW at 520 eV. Each layer is relaxed in r²SCAN as a strained bulk crystal. Its band edges are those of a dielectric-dependent hybrid, which is PBE0 with its share of exact exchange set once to the inverse of the layer's electronic permittivity in r²SCAN. r²SCAN adds the shifts from a finer k-mesh and from spin–orbit coupling. The potentials at the atoms of an r²SCAN superlattice line up the two layers, whose middles are held while the interfaces relax, and the barriers are the mean of its two interfaces'."}, "check_against_measurements": {"summary": "The barrier for electrons was compared with 10 measured junctions of β-(Al,Ga)₂O₃ on β-Ga₂O₃ (Bhuiyan et al., 2020, 2021 and 2023; Wakabayashi et al., 2018), each a valence offset from photoemission plus measured gaps, with up to 52% Al, which was rounded to eighths. Its mean error was 0.07 eV in a value and 0.12 eV in a change between two junctions, but nine of the ten come from one laboratory and are uncertain by 0.15 to 0.2 eV, and four are on (100), which isn't offered here since its calculated value depends by up to 0.2 eV on where the alloy's cell is cut. The barrier for holes, on which the type of alignment rests, failed its check, and the face's effect, alloys with In or more Al, other substrates and the gaps are unchecked.", "properties": {"barrier for electrons": {"bar": "met", "least_change_taken_as_resolved": "0.2 eV"}}, "failed": {"barrier for holes": "an error in a change of 0.133 eV, against a bar of 0.06 and 0.125 for predicting no change"}}, "warnings": "An alloy is one small ordered cell, the interfaces are undoped, and the atoms don't vibrate. Whether a layer could be grown, or would relax its strain, separate or take another structure, is untested.", "definitions": "The barrier for electrons is the second layer's conduction edge less the first's, and that for holes is the first's valence edge less the second's. Of the four methods, the last is the result, and the only one that the check against measurements speaks of. The substrate only sets the lattice in the plane. Strain is positive under tension, against a lattice that in an alloy is interpolated linearly between calculated ones.", "barriers_from_the_first_layer_into_the_second_eV": {"r²SCAN": {"electrons": -0.332, "holes": 0.108}, "HSE06": {"electrons": -0.371, "holes": 0.096}, "dielectric-dependent hybrid": {"electrons": -0.371, "holes": 0.117}, "that hybrid with spin–orbit coupling": {"electrons": -0.37, "holes": 0.117}}, "calculated_alignment": "staggered (type II)", "layers": [{"material": "β-AlGaO₃", "is_an_ordered_model_of_an_alloy": true, "strains_along_the_cell_vectors_in_the_plane_percent": [0.51, 1.05], "principal_strains_in_the_plane_percent": [0.38, 1.37], "strain_along_the_growth_percent": -1.22, "mean_bonds_A": {"Al–O": 1.934, "Ga–O in tetrahedra": 1.846}, "electronic_permittivity_r2scan": 3.35, "share_of_exact_exchange": 0.299, "orbitals_of_the_edges_r2scan": {"valence": {"O 2p": 0.98, "Ga 4p": 0.007}, "conduction": {"O 2s": 0.306, "O 2p": 0.06, "Al 3s": 0.197, "Ga 4s": 0.425, "Ga 4p": 0.012}}, "gap_eV": {"r²SCAN": 3.877, "HSE06": 5.026, "dielectric-dependent hybrid": 6.284, "that hybrid with spin–orbit coupling": 6.285}, "structure_before_relaxing_A": {"symbols": ["O", "O", "O", "O", "O", "O", "O", "O", "O", "O", "O", "O", "Al", "Al", "Al", "Al", "Ga", "Ga", "Ga", "Ga"], "cell": [[5.743, 0.0, 0.0], [-2.832424, 11.822437, 0.0], [0.0, 0.0, 2.958497]], "positions": [[0.16438, 1.950702, 0.0], [2.7433, 2.045282, 0.0], [0.071068, 5.863929, 0.0], [2.839507, 5.958508, 0.0], [0.167276, 9.777156, 0.0], [2.746196, 9.871735, 0.0], [4.255719, 0.04729, 1.479249], [1.583488, 3.865937, 1.479249], [4.162408, 3.960516, 1.479249], [-1.251832, 7.861921, 1.479249], [1.327087, 7.9565, 1.479249], [-1.345144, 11.775147, 1.479249], [2.976674, 4.019629, 0.0], [-0.066098, 7.802809, 0.0], [1.350114, 1.89159, 1.479249], [1.560461, 9.930847, 1.479249], [4.310767, 1.064019, 0.0], [-1.400191, 10.758418, 0.0], [0.016021, 4.847199, 1.479249], [2.894555, 6.975238, 1.479249]]}, "structure_after_relaxing_A": {"symbols": ["O", "O", "O", "O", "O", "O", "O", "O", "O", "O", "O", "O", "Al", "Al", "Al", "Al", "Ga", "Ga", "Ga", "Ga"], "cell": [[5.743, 0.0, 0.0], [-2.832424, 11.822437, 0.0], [0.0, 0.0, 2.937623]], "positions": [[0.20458, 1.935684, -0.0], [2.735243, 2.075881, -0.0], [0.071371, 5.933599, -0.0], [2.839205, 5.888838, -0.0], [0.175333, 9.746556, -0.0], [2.705996, 9.886754, -0.0], [4.255417, -0.022381, 1.468811], [1.591545, 3.835338, 1.468811], [4.122208, 3.975535, 1.468811], [-1.211632, 7.846902, 1.468811], [1.31903, 7.987099, 1.468811], [-1.344841, 11.844818, 1.468811], [2.946592, 4.018807, -0.0], [-0.036017, 7.80363, -0.0], [1.380195, 1.892412, 1.468811], [1.53038, 9.930025, 1.468811], [4.324507, 1.071865, -0.0], [-1.413931, 10.750572, -0.0], [0.002281, 4.839354, 1.468811], [2.908295, 6.983084, 1.468811]]}}, {"material": "β-Al₁.₂₅In₀.₂₅Ga₀.₅O₃", "is_an_ordered_model_of_an_alloy": true, "strains_along_the_cell_vectors_in_the_plane_percent": [0.0, 0.0], "principal_strains_in_the_plane_percent": [-0.0, 0.0], "strain_along_the_growth_percent": -0.13, "mean_bonds_A": {"In–O": 2.125, "Al–O": 1.948, "Al–O in tetrahedra": 1.781, "Ga–O in tetrahedra": 1.836}, "electronic_permittivity_r2scan": 3.3, "share_of_exact_exchange": 0.303, "orbitals_of_the_edges_r2scan": {"valence": {"O 2p": 0.978, "Al 3p": 0.013}, "conduction": {"O 2s": 0.278, "O 2p": 0.116, "In 5s": 0.177, "In 5p": 0.007, "Al 3s": 0.151, "Al 3p": 0.015, "Ga 4s": 0.252}}, "gap_eV": {"r²SCAN": 3.652, "HSE06": 4.751, "dielectric-dependent hybrid": 6.031, "that hybrid with spin–orbit coupling": 6.031}, "structure_before_relaxing_A": {"symbols": ["O", "O", "O", "O", "O", "O", "O", "O", "O", "O", "O", "O", "In", "Al", "Al", "Al", "Al", "Al", "Ga", "Ga"], "cell": [[5.743, 0.0, 0.0], [-2.832424, 11.822437, 0.0], [0.0, 0.0, 3.005]], "positions": [[0.16438, 1.950702, 0.0], [2.7433, 2.045282, 0.0], [0.071068, 5.863929, 0.0], [2.839507, 5.958508, 0.0], [0.167276, 9.777156, 0.0], [2.746196, 9.871735, 0.0], [4.255719, 0.04729, 1.5025], [1.583488, 3.865937, 1.5025], [4.162408, 3.960516, 1.5025], [-1.251832, 7.861921, 1.5025], [1.327087, 7.9565, 1.5025], [-1.345144, 11.775147, 1.5025], [2.976674, 4.019629, 0.0], [-0.066098, 7.802809, 0.0], [1.350114, 1.89159, 1.5025], [1.560461, 9.930847, 1.5025], [4.310767, 1.064019, 0.0], [-1.400191, 10.758418, 0.0], [0.016021, 4.847199, 1.5025], [2.894555, 6.975238, 1.5025]]}, "structure_after_relaxing_A": {"symbols": ["O", "O", "O", "O", "O", "O", "O", "O", "O", "O", "O", "O", "In", "Al", "Al", "Al", "Al", "Al", "Ga", "Ga"], "cell": [[5.743, 0.0, 0.0], [-2.832424, 11.822437, 0.0], [0.0, 0.0, 3.001196]], "positions": [[0.130409, 1.702246, 0.0], [2.687288, 1.820152, 0.0], [0.13884, 6.031019, 0.0], [2.88595, 6.128973, 0.0], [0.145199, 9.82562, 0.0], [2.712962, 9.940873, 0.0], [4.229089, 0.012692, 1.500598], [1.436235, 3.706821, 1.500598], [4.357762, 3.91018, 1.500598], [-1.152271, 7.953292, 1.500598], [1.322707, 8.097132, 1.500598], [-1.391323, 11.657063, 1.500598], [2.949763, 3.999248, 0.0], [-0.001944, 7.915882, 0.0], [1.277611, 1.702987, 1.500598], [1.529037, 9.999212, 1.500598], [4.270187, 0.948864, 0.0], [-1.432675, 10.725604, 0.0], [0.06874, 4.96871, 1.500598], [2.94219, 7.177803, 1.500598]]}}], "superlattice": {"thicknesses_A": {"β-Al₁.₂₅In₀.₂₅Ga₀.₅O₃": 10.5, "β-AlGaO₃": 10.3}, "atoms_held": [2, 5, 9, 12, 16, 19, 22, 25, 29, 32, 36, 39, 44, 47, 50, 53, 58, 61, 64, 67, 71, 74, 78, 81, 85, 88, 93, 96, 100, 103, 107, 110, 113, 116, 121, 124, 127, 130, 135, 138], "structure_before_relaxing_A": {"symbols": ["O", "O", "O", "O", "O", "O", "O", "O", "O", "O", "O", "O", "O", "O", "O", "O", "O", "O", "O", "O", "O", "O", "O", "O", "O", "O", "O", "O", "O", "O", "O", "O", "O", "O", "O", "O", "O", "O", "O", "O", "O", "O", "In", "In", "In", "In", "Al", "Al", "Al", "Al", "Al", "Al", "Al", "Al", "Al", "Al", "Al", "Al", "Al", "Al", "Al", "Al", "Al", "Ga", "Ga", "Ga", "Ga", "Ga", "Ga", "Ga", "O", "O", "O", "O", "O", "O", "O", "O", "O", "O", "O", "O", "O", "O", "O", "O", "O", "O", "O", "O", "O", "O", "O", "O", "O", "O", "O", "O", "O", "O", "O", "O", "O", "O", "O", "O", "O", "O", "O", "O", "O", "O", "Al", "Al", "Al", "Al", "Al", "Al", "Al", "Al", "Al", "Al", "Al", "Al", "Al", "Al", "Ga", "Ga", "Ga", "Ga", "Ga", "Ga", "Ga", "Ga", "Ga", "Ga", "Ga", "Ga", "Ga", "Ga"], "cell": [[5.743, 0.0, 0.0], [-2.832424, 11.822437, 0.0], [0.0, 0.0, 20.785866]], "positions": [[0.130409, 1.702246, 0.0], [0.130409, 1.702246, 3.001196], [0.130409, 1.702246, 6.002392], [0.130409, 1.702246, 9.003588], [2.687288, 1.820152, 3.001196], [2.687288, 1.820152, 6.002392], [2.687288, 1.820152, 9.003588], [0.13884, 6.031019, 0.0], [0.13884, 6.031019, 3.001196], [0.13884, 6.031019, 6.002392], [0.13884, 6.031019, 9.003588], [2.88595, 6.128973, 3.001196], [2.88595, 6.128973, 6.002392], [2.88595, 6.128973, 9.003588], [0.145199, 9.82562, 0.0], [0.145199, 9.82562, 3.001196], [0.145199, 9.82562, 6.002392], [0.145199, 9.82562, 9.003588], [2.712962, 9.940873, 3.001196], [2.712962, 9.940873, 6.002392], [2.712962, 9.940873, 9.003588], [4.229089, 0.012692, 1.500598], [4.229089, 0.012692, 4.501794], [4.229089, 0.012692, 7.50299], [1.436235, 3.706821, 1.500598], [1.436235, 3.706821, 4.501794], [1.436235, 3.706821, 7.50299], [1.436235, 3.706821, 10.504186], [4.357762, 3.91018, 1.500598], [4.357762, 3.91018, 4.501794], [4.357762, 3.91018, 7.50299], [-1.152271, 7.953292, 1.500598], [-1.152271, 7.953292, 4.501794], [-1.152271, 7.953292, 7.50299], [-1.152271, 7.953292, 10.504186], [1.322707, 8.097132, 1.500598], [1.322707, 8.097132, 4.501794], [1.322707, 8.097132, 7.50299], [-1.391323, 11.657063, 1.500598], [-1.391323, 11.657063, 4.501794], [-1.391323, 11.657063, 7.50299], [-1.391323, 11.657063, 10.504186], [2.949763, 3.999248, 0.0], [2.949763, 3.999248, 3.001196], [2.949763, 3.999248, 6.002392], [2.949763, 3.999248, 9.003588], [-0.001944, 7.915882, 3.001196], [-0.001944, 7.915882, 6.002392], [-0.001944, 7.915882, 9.003588], [1.277611, 1.702987, 1.500598], [1.277611, 1.702987, 4.501794], [1.277611, 1.702987, 7.50299], [1.529037, 9.999212, 1.500598], [1.529037, 9.999212, 4.501794], [1.529037, 9.999212, 7.50299], [1.529037, 9.999212, 10.504186], [4.270187, 0.948864, 0.0], [4.270187, 0.948864, 3.001196], [4.270187, 0.948864, 6.002392], [4.270187, 0.948864, 9.003588], [-1.432675, 10.725604, 3.001196], [-1.432675, 10.725604, 6.002392], [-1.432675, 10.725604, 9.003588], [0.06874, 4.96871, 1.500598], [0.06874, 4.96871, 4.501794], [0.06874, 4.96871, 7.50299], [2.94219, 7.177803, 1.500598], [2.94219, 7.177803, 4.501794], [2.94219, 7.177803, 7.50299], [2.94219, 7.177803, 10.504186], [0.20458, 1.935684, 11.972998], [0.20458, 1.935684, 14.910621], [0.20458, 1.935684, 17.848244], [2.735243, 2.075881, 11.972998], [2.735243, 2.075881, 14.910621], [2.735243, 2.075881, 17.848244], [2.735243, 2.075881, 0.0], [0.071371, 5.933599, 11.972998], [0.071371, 5.933599, 14.910621], [0.071371, 5.933599, 17.848244], [2.839205, 5.888838, 11.972998], [2.839205, 5.888838, 14.910621], [2.839205, 5.888838, 17.848244], [2.839205, 5.888838, 0.0], [0.175333, 9.746556, 11.972998], [0.175333, 9.746556, 14.910621], [0.175333, 9.746556, 17.848244], [2.705996, 9.886754, 11.972998], [2.705996, 9.886754, 14.910621], [2.705996, 9.886754, 17.848244], [2.705996, 9.886754, 0.0], [1.422993, 11.800056, 10.504186], [1.422993, 11.800056, 13.441809], [1.422993, 11.800056, 16.379432], [1.422993, 11.800056, 19.317055], [1.591545, 3.835338, 13.441809], [1.591545, 3.835338, 16.379432], [1.591545, 3.835338, 19.317055], [4.122208, 3.975535, 10.504186], [4.122208, 3.975535, 13.441809], [4.122208, 3.975535, 16.379432], [4.122208, 3.975535, 19.317055], [-1.211632, 7.846902, 13.441809], [-1.211632, 7.846902, 16.379432], [-1.211632, 7.846902, 19.317055], [1.31903, 7.987099, 10.504186], [1.31903, 7.987099, 13.441809], [1.31903, 7.987099, 16.379432], [1.31903, 7.987099, 19.317055], [1.487583, 0.022381, 13.441809], [1.487583, 0.022381, 16.379432], [1.487583, 0.022381, 19.317055], [2.946592, 4.018807, 11.972998], [2.946592, 4.018807, 14.910621], [2.946592, 4.018807, 17.848244], [-0.036017, 7.80363, 11.972998], [-0.036017, 7.80363, 14.910621], [-0.036017, 7.80363, 17.848244], [-0.036017, 7.80363, 0.0], [1.380195, 1.892412, 10.504186], [1.380195, 1.892412, 13.441809], [1.380195, 1.892412, 16.379432], [1.380195, 1.892412, 19.317055], [1.53038, 9.930025, 13.441809], [1.53038, 9.930025, 16.379432], [1.53038, 9.930025, 19.317055], [4.324507, 1.071865, 11.972998], [4.324507, 1.071865, 14.910621], [4.324507, 1.071865, 17.848244], [-1.413931, 10.750572, 11.972998], [-1.413931, 10.750572, 14.910621], [-1.413931, 10.750572, 17.848244], [-1.413931, 10.750572, 0.0], [0.002281, 4.839354, 10.504186], [0.002281, 4.839354, 13.441809], [0.002281, 4.839354, 16.379432], [0.002281, 4.839354, 19.317055], [2.908295, 6.983084, 13.441809], [2.908295, 6.983084, 16.379432], [2.908295, 6.983084, 19.317055]]}, "structure_after_relaxing_A": {"symbols": ["O", "O", "O", "O", "O", "O", "O", "O", "O", "O", "O", "O", "O", "O", "O", "O", "O", "O", "O", "O", "O", "O", "O", "O", "O", "O", "O", "O", "O", "O", "O", "O", "O", "O", "O", "O", "O", "O", "O", "O", "O", "O", "In", "In", "In", "In", "Al", "Al", "Al", "Al", "Al", "Al", "Al", "Al", "Al", "Al", "Al", "Al", "Al", "Al", "Al", "Al", "Al", "Ga", "Ga", "Ga", "Ga", "Ga", "Ga", "Ga", "O", "O", "O", "O", "O", "O", "O", "O", "O", "O", "O", "O", "O", "O", "O", "O", "O", "O", "O", "O", "O", "O", "O", "O", "O", "O", "O", "O", "O", "O", "O", "O", "O", "O", "O", "O", "O", "O", "O", "O", "O", "O", "Al", "Al", "Al", "Al", "Al", "Al", "Al", "Al", "Al", "Al", "Al", "Al", "Al", "Al", "Ga", "Ga", "Ga", "Ga", "Ga", "Ga", "Ga", "Ga", "Ga", "Ga", "Ga", "Ga", "Ga", "Ga"], "cell": [[5.743, 0.0, 0.0], [-2.832424, 11.822437, 0.0], [0.0, 0.0, 20.785866]], "positions": [[0.132282, 1.781577, 0.020828], [0.120862, 1.731991, 3.017778], [0.130409, 1.702246, 6.002392], [0.1306, 1.780796, 8.996599], [2.688846, 1.833812, 3.019083], [2.687288, 1.820152, 6.002392], [2.70537, 1.855578, 8.999969], [0.101102, 5.972491, -0.004565], [0.137774, 6.021911, 3.002966], [0.13884, 6.031019, 6.002392], [0.097594, 5.973802, 9.021939], [2.890681, 6.12469, 3.013477], [2.88595, 6.128973, 6.002392], [2.863917, 6.112734, 8.966373], [0.183622, 9.776658, 0.013209], [0.145495, 9.823972, 3.001968], [0.145199, 9.82562, 6.002392], [0.137108, 9.802085, 9.009117], [2.715706, 9.928008, 3.009783], [2.712962, 9.940873, 6.002392], [2.722835, 9.929574, 8.983516], [4.240398, 0.01212, 1.52009], [4.229089, 0.012692, 4.501794], [4.23395, 0.012762, 7.499792], [1.459519, 3.71359, 1.492733], [1.436235, 3.706821, 4.501794], [1.456732, 3.711454, 7.519364], [1.522397, 3.774926, 10.616732], [4.366407, 3.888964, 1.485276], [4.357762, 3.91018, 4.501794], [4.354884, 3.900626, 7.52224], [-1.14886, 7.942189, 1.512777], [-1.152271, 7.953292, 4.501794], [-1.150827, 7.943852, 7.500959], [-1.187997, 7.897658, 10.496201], [1.311834, 8.072644, 1.530835], [1.322707, 8.097132, 4.501794], [1.314928, 8.089264, 7.497942], [-1.389399, 11.715637, 1.574558], [-1.391323, 11.657063, 4.501794], [-1.389503, 11.67365, 7.494676], [-1.370656, 11.746033, 10.422404], [2.984524, 4.017711, -0.039422], [2.960035, 4.00643, 2.993827], [2.949763, 3.999248, 6.002392], [2.981653, 4.017653, 9.059673], [0.001715, 7.903747, 3.005619], [-0.001944, 7.915882, 6.002392], [-0.01837, 7.87295, 9.009781], [1.280406, 1.749222, 1.528014], [1.277611, 1.702987, 4.501794], [1.286122, 1.729396, 7.49181], [1.517301, 9.984229, 1.526148], [1.529037, 9.999212, 4.501794], [1.528267, 9.991036, 7.500425], [1.52583, 9.962975, 10.467328], [4.288392, 0.976647, 0.043172], [4.269322, 0.961745, 3.013412], [4.270187, 0.948864, 6.002392], [4.288179, 0.975341, 8.977339], [-1.43376, 10.71648, 3.020418], [-1.432675, 10.725604, 6.002392], [-1.427494, 10.72788, 8.980644], [0.078179, 4.949312, 1.512367], [0.06874, 4.96871, 4.501794], [0.075358, 4.953407, 7.496873], [2.941468, 7.18667, 1.522496], [2.94219, 7.177803, 4.501794], [2.93914, 7.183044, 7.494869], [2.919045, 7.07648, 10.513164], [0.210297, 1.844867, 11.963756], [0.20458, 1.935684, 14.910621], [0.202672, 1.872314, 17.841359], [2.7259, 2.042022, 11.977606], [2.735243, 2.075881, 14.910621], [2.726239, 2.050307, 17.840653], [2.706336, 1.856471, 0.021755], [0.095226, 5.986377, 11.990947], [0.071371, 5.933599, 14.910621], [0.097879, 5.980187, 17.818338], [2.838171, 5.908094, 11.94183], [2.839205, 5.888838, 14.910621], [2.841364, 5.908037, 17.874454], [2.866184, 6.111121, 0.056837], [0.177541, 9.763389, 11.976238], [0.175333, 9.746556, 14.910621], [0.179527, 9.761223, 17.835404], [2.690467, 9.891708, 11.952671], [2.705996, 9.886754, 14.910621], [2.697053, 9.882167, 17.856652], [2.687734, 9.877684, 0.038301], [1.408462, 11.813991, 10.435496], [1.421369, 11.798065, 13.438508], [1.422993, 11.800056, 16.379432], [1.418908, 11.808987, 19.374441], [1.585219, 3.833334, 13.447102], [1.591545, 3.835338, 16.379432], [1.524297, 3.780674, 19.196477], [4.235476, 3.946954, 10.714751], [4.121963, 3.986468, 13.474885], [4.122208, 3.975535, 16.379432], [4.239725, 3.944669, 19.105495], [-1.217011, 7.857251, 13.44164], [-1.211632, 7.846902, 16.379432], [-1.184396, 7.897698, 19.316048], [1.315997, 8.040354, 10.477688], [1.322307, 7.996441, 13.440757], [1.31903, 7.987099, 16.379432], [1.314899, 8.027088, 19.319184], [1.490746, 0.000954, 13.430598], [1.487583, 0.022381, 16.379432], [1.469745, -0.03739, 19.327404], [2.936923, 3.999881, 12.036981], [2.946592, 4.018807, 14.910621], [2.939516, 4.00384, 17.78986], [-0.029428, 7.84478, 11.978084], [-0.036017, 7.80363, 14.910621], [-0.024479, 7.834732, 17.837042], [-0.012437, 7.861126, 0.009498], [1.329753, 1.792386, 10.469088], [1.37542, 1.863785, 13.433213], [1.380195, 1.892412, 16.379432], [1.328611, 1.812411, 19.329833], [1.528858, 9.938235, 13.439906], [1.53038, 9.930025, 16.379432], [1.522576, 9.955336, 19.331073], [4.30722, 1.042729, 11.945962], [4.324507, 1.071865, 14.910621], [4.308749, 1.051154, 17.868294], [-1.423945, 10.73956, 11.951165], [-1.413931, 10.750572, 14.910621], [-1.421674, 10.738608, 17.837359], [-1.428668, 10.728322, 0.035389], [0.036718, 4.899118, 10.528015], [-0.000802, 4.852442, 13.435435], [0.002281, 4.839354, 16.379432], [0.03671, 4.898617, 19.278891], [2.906618, 6.983055, 13.436185], [2.908295, 6.983084, 16.379432], [2.923194, 7.078294, 19.297943]]}}, "run_times": ["r²SCAN relaxation of a strained layer in the DFT code, 2 runs (20 atoms): 18 to 31 s each on 16 vCPUs (AMD EPYC).", "r²SCAN bands and permittivity of a strained layer in the DFT code, 2 runs (20 atoms): 48 to 119 s each on 16 vCPUs (AMD EPYC, Intel Xeon).", "r²SCAN, HSE06, dielectric-dependent hybrid and spin–orbit levels of a strained layer in the DFT code, 2 runs (20 atoms): 44 to 102 s each on 16 vCPUs (AMD EPYC, Intel Xeon).", "r²SCAN relaxation of the superlattice (140 atoms): 87 s on 16 vCPUs (AMD EPYC)."]}